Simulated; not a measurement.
{"material": "rutile TiO₂ with 2 Sc for Ti and 1 W for Ti in 8 formula units, in the lowest arrangement found, stress-free", "wanted": "its permittivity, soft modes and gap, as a capacitor's dielectric", "series": ["rutile TiO₂ with 2 Sc for Ti in 8 formula units, made neutral, in the lowest arrangement found, stress-free: what makes it neutral changes", "rutile TiO₂ with 2 M for Ti and 1 W for Ti in 8 formula units, in the lowest arrangement found, stress-free: M changes", "rutile TiO₂ with 2 Sc for Ti and 1 M for Ti in 8 formula units, in the lowest arrangement found, stress-free: M changes", "rutile TiO₂ with n times 2 Sc for Ti and 1 W for Ti, in the lowest arrangement found, stress-free: the share changes"], "method": "Plane-wave PAW DFT in VASP 6.6.1 (a patched build, r10), at 0 K and without spin, in a neutral periodic cell, Ti₅Sc₂WO₁₆. It has a cutoff of 600 eV, mostly the GW potentials, a correction for Pulay stress, and 16 k-points, moved a quarter of a step off Γ. The learned potential PET-MAD relaxed all 12 distinct arrangements of the added and missing atoms. It then searched for distortions from 202 shaken starts, and PBEsol relaxed its lowest 6 minima and went on from the lowest. The arrangements had two searches, of which the second and longer favoured symmetric ones, and replaced the first only if PBEsol put it 3 meV per formula unit lower. As the cell repeats, its added Sc and W atoms form an endless network of sites under 4.7 Å apart. Each functional relaxed the atoms and the lattice itself, and went on downhill wherever a vibration at Γ was unstable, alone or with a strain, whose stiffness was taken from the learned potential. So only distortions with this cell's period were tried. Force constants are by central differences: along all 69 directions in PBEsol, and along the soft and polar ones (10 in r²SCAN+rVV10 and 10 in the LDA) in the others, with PBEsol's between the rest. Optical permittivities and Born charges are by perturbation theory, which VASP doesn't have for meta-GGAs. So each permittivity that is labelled r²SCAN+rVV10 has that functional's structure and forces, but PBEsol's optical part and Born charges on that structure. For fields of 1 MV/cm, the atoms are relaxed at fixed strain under the field's forces on their zero-field Born charges, with the symmetry that the field leaves. Gaps are on a finer mesh through Γ. A hybrid's is for the r²SCAN+rVV10 structure, as PBEsol's gap there plus the hybrid's change from it on a coarse mesh. The dielectric-dependent hybrid is PBE0 with its share of exact exchange set to 1 over PBEsol's mean optical permittivity there.", "definitions": "Permittivities are relative and at fixed strain, for one domain with classical ions at 0 K, and have no part from moving walls, hopping defects or carriers. a, b and c are the conventional axes of the ideal rutile structure, as this cell deforms them. Where it shears them, values along a, b and c are along the three perpendicular directions that lie nearest to them. A mean is a third of the trace. A numerical range is for every force constant being 0.1 eV/Å² stiffer or softer, and a permittivity is given as over a value where a direction that carries a dipole is too flat to resolve. The permittivity between two fields is the change in electric displacement over the change in field, each applied to the relaxed cell. An axis's soft mode is the lowest transverse vibration that gives at least a tenth of the ions' permittivity along it, or else the one that gives most. Where several give about a tenth, a slight change in the forces can change which that is. A negative frequency is an imaginary one. A polar distortion is one that allows a polarisation which the ions on their ideal sites wouldn't, and may be only a dopant's off-centring. Shifts are from the nearest ideal sites, less the anions' mean shift. Their polarisation has no part from the electrons, and includes that of the atoms that move around a dopant or vacancy, which isn't ferroelectricity. Space groups hold within 0.012 Å, and coordinations are Hoppe's effective ones. A cell's framework is the bonds of the cations on Ti's sites, up to 1.3 times each one's mean length. The cell counts as its phase while it keeps most of the ideal framework's bonds, gains few others, and keeps roughly its shape, so it may be tilted, distorted, or rebuilt around a dopant.", "known_errors": ["Against measurements, where the first method is judged by marks that were set beforehand. In these checks alone, a cell with any polar distortion counts as having a 1/ε of 0, since none of the measured crystals is ferroelectric.", "1/ε of rutile, anatase, SnO₂ and GeO₂ at room temperature, in r²SCAN+rVV10, PBEsol and the LDA: 7 values are off by a mean 27%, 31% and 21%, or with signs −23%, −31% and −19% (mark 20%). That misses.", "1/ε of rutile, titanates and BaZrO₃ under 50 K, in r²SCAN+rVV10, PBEsol and the LDA: 6 values are off by a mean 32%, 49% and 31%, or with signs −27%, −49% and −2.7% (mark 20%). That misses.", "1/ε between undoped oxides or their axes, in r²SCAN+rVV10, PBEsol and the LDA: 20 changes are off by 23%, 24% and 26% of their mean size (mark 50%); the sign is right in 20, 20 and 20 of 20 (mark 80%). That passes. Scored again afterwards, with each polar cell's own permittivity: 20 changes are off by 24%, 26% and 26% of their mean size; the sign is right in 20, 19 and 20 of 20.", "1/ε with doping or alloying, in rutile, perovskites and MgO, where Al in rutile has only a sign, in r²SCAN+rVV10, PBEsol and the LDA: 7 changes are off by 132%, 122% and 136% of their mean size (mark 50%); the sign is right in 8, 5 and 7 of 10 (mark 80%). That misses. Scored again afterwards, with each polar cell's own permittivity: 7 changes are off by 62%, 72% and 63% of their mean size; the sign is right in 8, 6 and 7 of 10.", "SrTiO₃'s permittivity between ±1 MV/cm at room temperature, from a fit that is probably extrapolated, and which of two directions in rutile a field lowers more, in r²SCAN+rVV10, PBEsol and the LDA: 1 value is off by 39%, 54% and 17%, or with signs 39%, 54% and 17% (mark 30%); the sign is right in 1, 1 and 1 of 1 (mark 100%). That misses.", "Undoped oxides' soft modes at room temperature, in r²SCAN+rVV10, PBEsol and the LDA: 11 values are off by a mean 17%, 27% and 15%, or with signs −14%, −27% and −9% (mark 15%). That misses.", "Undoped oxides' lattice constants at room temperature, in r²SCAN+rVV10, PBEsol and the LDA: 12 values are off by a mean 0.2%, 0.3% and 1.2%, or with signs −0.2%, −0.3% and −1.2% (mark 0.5%). That passes.", "Undoped oxides' optical permittivity, which for the first method is PBEsol's on its structure, in r²SCAN+rVV10, PBEsol and the LDA: 7 values are off by a mean 15%, 16% and 15%, or with signs 15%, 16% and 15% (mark 10%). That misses.", "Undoped oxides' gaps, mostly optical ones, in HSE06, the dielectric-dependent hybrid, r²SCAN+rVV10, PBEsol and the LDA: 18 values are off by a mean 8%, 6%, 29%, 42% and 40%, or with signs −2.6%, 3.0%, −29%, −42% and −40% (mark 10%); 11 changes are off by 38%, 20%, 38%, 48% and 43% of their mean size (mark 50%); the sign is right in 10, 11, 10, 9 and 10 of 11 (mark 80%). That passes.", "Undoped rutile TiO₂ is much too soft here. Its permittivity in r²SCAN+rVV10 is about 270 along a and 440 along c, against a measured 90 and 167 at room temperature, and 115 and 251 at 4 K (Samara and Peercy). So it probably turns polar too readily with strain or dopants. In PBEsol even the stress-free crystal distorts, by its vibration at (½, ½, ¼), which the real one doesn't.", "A ferroelectric cell's permittivity is that of one frozen domain. So a dopant or strain that makes it more polar can lower it here, and yet raise it at room temperature, by bringing the Curie point nearer. No such permittivity has a check against measurements.", "A finer k-mesh moved a soft mode's force constant by up to 0.1 eV/Å² in rutile, anatase and SrTiO₃, which is about 3% of a permittivity of 100, and 30% of one of 1,000. Equivalent axes can differ by as much. Four cases were repeated whole on finer meshes, which moved their gaps by under 1%.", "In the first 63 repeats in Quantum ESPRESSO, with other potentials, PBEsol's 1/ε differed by a median 3%. Soft crystals differed more: KTaO₃'s permittivity was about 330 here and 2,500 there, and BaO's 109 and 75.", "A doped cell is one arrangement, and not an average over them. So the arrangement, and the cell's shape, can decide the sign of a change, and of a trend with the share.", "The learned potential slightly favours polar forms. Of the first 135 cells that were searched again from another seed, two ended lower, by 1 and 4 meV per formula unit. "], "doubts": ["Some of these results are doubtful; see the notes after them."], "static_permittivity_along_a_b_c": {"r²SCAN+rVV10": [63.7, 63.7, 113], "PBEsol": [64.5, 64.5, 129], "LDA": [61.0, 61.0, 103]}, "mean_static_permittivity": {"r²SCAN+rVV10": 80.1, "PBEsol": 86.0, "LDA": 75.0}, "principal_static_permittivities": {"r²SCAN+rVV10": [29.6, 97.9, 113], "PBEsol": [29.1, 99.9, 129], "LDA": [34.8, 87.3, 103]}, "optical_permittivity_along_a_b_c": {"PBEsol on the r²SCAN+rVV10 structure": [6.3, 6.3, 7.25], "PBEsol": [6.24, 6.24, 7.23], "LDA": [6.46, 6.46, 7.37]}, "along c (the most polarisable axis in PBEsol)": {"static_permittivity's_numerical_range": {"r²SCAN+rVV10": [108, 119], "PBEsol": [122, 138], "LDA": [99.1, 107]}, "permittivity_between_fields_of_±1_MV_per_cm": {"r²SCAN+rVV10": 110, "PBEsol": 124, "LDA": 101}, "polarisation_gained_in_each_field_uC_per_cm2": {"r²SCAN+rVV10": [9.63, 9.63], "PBEsol": [10.9, 10.9], "LDA": [8.86, 8.86]}, "energy_stored_in_each_field_J_per_cm3": {"r²SCAN+rVV10": [4.71, 4.71], "PBEsol": [5.32, 5.32], "LDA": [4.37, 4.37]}}, "soft_mode_along_a_b_c_per_cm": {"r²SCAN+rVV10": [125, 125, 100], "PBEsol": [122, 122, 92], "LDA": [129, 129, 106]}, "its_share_of_the_ions'_permittivity": {"r²SCAN+rVV10": [0.14, 0.14, 0.64], "PBEsol": [0.26, 0.26, 0.68], "LDA": [0.14, 0.14, 0.18]}, "the_cell's_lowest_and_highest_optical_vibration_per_cm": {"PBEsol": [68, 872]}, "gap_eV": {"r²SCAN+rVV10": 2.29, "PBEsol": 1.95, "LDA": 1.9, "HSE06": 3.38, "dielectric-dependent hybrid": 3.25}, "dielectric-dependent_hybrid's_share_of_exact_exchange": 0.151, "space_group": {"r²SCAN+rVV10": "Imm2, with a polar distortion", "PBEsol": "Imm2, with a polar distortion", "LDA": "Imm2, with a polar distortion"}, "a_b_c_A": {"r²SCAN+rVV10": [4.648, 4.648, 3.025], "PBEsol": [4.657, 4.657, 3.015], "LDA": [4.609, 4.609, 2.993]}, "angles_deg": {"r²SCAN+rVV10": [90.0, 90.0, 91.1], "PBEsol": [90.0, 90.0, 91.2], "LDA": [90.0, 90.0, 90.9]}, "volume_per_formula_unit_A3": {"r²SCAN+rVV10": 32.67, "PBEsol": 32.68, "LDA": 31.79}, "mean_polar_shift_of_Ti_along_a_b_c_A": {"r²SCAN+rVV10": [0.014, -0.014, 0.0], "PBEsol": [0.016, -0.016, 0.0], "LDA": [0.014, -0.014, 0.0]}, "polarisation_of_the_ions'_shifts_by_formal_charges_uC_per_cm2": {"r²SCAN+rVV10": 3.7, "PBEsol": 3.7, "LDA": 2.7}, "what_explains_them_in_r²SCAN+rVV10": {"by_element": {"Ti": {"mean_bond_A": 1.945, "shortest_bond_A": 1.829, "coordination": 5.6, "largest_shift_A": 0.19, "mean_PBEsol_born_charge_along_a_b_c_e": [5.76, 5.76, 7.13]}, "Sc": {"mean_bond_A": 2.081, "shortest_bond_A": 2.032, "coordination": 5.9, "largest_shift_A": 0.09, "mean_PBEsol_born_charge_along_a_b_c_e": [4.12, 4.12, 5.13]}, "W": {"mean_bond_A": 1.898, "shortest_bond_A": 1.822, "coordination": 5.6, "largest_shift_A": 0.13, "mean_PBEsol_born_charge_along_a_b_c_e": [8.19, 8.19, 7.76]}, "O": {"largest_shift_A": 0.12, "mean_PBEsol_born_charge_along_a_b_c_e": [-2.83, -2.83, -3.35]}}, "framework's_bonds": {"ideal": 48, "lost": 0, "new": 0}, "valence_edge": {"over_the_mean_potential_at_the_oxygen_cores_eV": 122.73, "elements'_shares": {"O": 0.98}}, "conduction_edge": {"over_the_mean_potential_at_the_oxygen_cores_eV": 125.02, "elements'_shares": {"Ti": 0.65, "W": 0.24, "O": 0.1}}}, "changes": {"from": "rutile TiO₂, stress-free", "1000 over the mean static permittivity": {"r²SCAN+rVV10": 9.4, "PBEsol": 9.5, "LDA": 9.2, "methods_agree_on_the_sign": "yes"}, "the permittivity between fields of ±1 MV/cm along the most polarisable axis": {"r²SCAN+rVV10": -194.0, "PBEsol": -291.0, "LDA": -171.0, "methods_agree_on_the_sign": "yes"}, "the gap, in eV": {"r²SCAN+rVV10": 0.08, "PBEsol": 0.08, "LDA": 0.06, "HSE06": -0.02, "dielectric-dependent hybrid": 0.25, "methods_agree_on_the_sign": "too close to tell"}}, "r²SCAN+rVV10_structure": {"cell_A": [[4.602, 4.602, 0.0], [4.693, -4.693, 0.0], [-4.648, 0.046, -6.049]], "fractional_positions": {"Ti": "0.3750 0.9042 0.7500; 0.2515 0.2698 0.5029; 0.0056 0.9816 0.0112; 0.7444 0.7204 0.4888; 0.4985 0.5168 0.9971", "Sc": "0.1316 0.6277 0.2633; 0.6184 0.1144 0.2367", "W": "0.8750 0.3554 0.7500", "O": "0.3750 0.1845 0.7500; 0.3750 0.5674 0.7500; 0.0552 0.7597 0.5178; 0.4626 0.7597 0.5178; 0.1262 0.3092 0.2523; 0.1268 0.9382 0.2537; 0.1874 0.4928 0.9801; 0.8750 0.0809 0.7500; 0.8750 0.6736 0.7500; 0.5626 0.2628 0.5199; 0.9573 0.2628 0.5199; 0.6232 0.4346 0.2463; 0.2874 0.9919 0.9822; 0.6948 0.9919 0.9822; 0.6238 0.8069 0.2477; 0.7927 0.4928 0.9801"}}, "notes_on_the_results": {"doubts": ["In r²SCAN+rVV10, PBEsol and the LDA the cell is polar, so its permittivity may be a frozen ferroelectric's, and far from that at room temperature."]}, "run_times": ["a search with the learned potential PET-MAD, 3 runs (24 atoms): 85 to 110 s each on 16 vCPUs (AMD EPYC, Intel Xeon).", "a search with the learned potential PET-MAD, 3 runs (24 atoms): 94 to 190 s each on 32 vCPUs (AMD EPYC, Intel Xeon).", "PBEsol relaxation in VASP, 17 runs (24 atoms): 91 to 428 s each on 16 vCPUs (AMD EPYC, Intel Xeon).", "PBEsol forces on displaced atoms in VASP, 10 runs (24 atoms): 738 to 1,870 s each on 16 vCPUs (AMD EPYC, Intel Xeon).", "r²SCAN+rVV10 relaxation in VASP, 3 runs (24 atoms): 416 to 1,704 s each on 16 vCPUs (AMD EPYC, Intel Xeon).", "PBEsol permittivity and Born charges by perturbation theory in VASP, 3 runs (24 atoms): 713 to 1,546 s each on 16 vCPUs (AMD EPYC).", "r²SCAN+rVV10 forces on displaced atoms in VASP, 6 runs (24 atoms): 789 to 2,037 s each on 16 vCPUs (AMD EPYC).", "r²SCAN+rVV10 relaxation under constant forces in VASP (24 atoms): 1,552 s on 16 vCPUs (Intel Xeon).", "r²SCAN+rVV10 levels on a fine mesh in VASP (24 atoms): 574 s on 16 vCPUs (AMD EPYC).", "PBEsol relaxation under constant forces in VASP (24 atoms): 365 s on 16 vCPUs (Intel Xeon).", "PBEsol levels on a fine mesh in VASP, 4 runs (24 atoms): 285 to 441 s each on 16 vCPUs (AMD EPYC, Intel Xeon).", "LDA relaxation in VASP, 3 runs (24 atoms): 78 to 369 s each on 16 vCPUs (AMD EPYC, Intel Xeon).", "LDA forces on displaced atoms in VASP, 2 runs (24 atoms): 890 to 920 s each on 16 vCPUs (AMD EPYC).", "LDA permittivity and Born charges by perturbation theory in VASP (24 atoms): 2,910 s on 16 vCPUs (AMD EPYC).", "LDA relaxation under constant forces in VASP (24 atoms): 411 s on 16 vCPUs (AMD EPYC).", "LDA levels on a fine mesh in VASP (24 atoms): 397 s on 16 vCPUs (AMD EPYC).", "HSE06 single point in VASP, 3 runs (24 atoms): 656 to 986 s each on 32 vCPUs (AMD EPYC, Intel Xeon).", "dielectric-dependent hybrid single point in VASP (24 atoms): 558 s on 32 vCPUs (AMD EPYC)."]}